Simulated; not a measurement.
{"formula": "Mg3ZnTe4", "space_group": "P-43m", "property": "surface energy and band edges", "of": {"face": "(2 1 0)", "termination": "half a plane of MgZn, with Te at 0.69 Å beneath it as cut"}, "method": {"name": "r²SCAN+rVV10 on a slab, with HSE06 for the band edges that are marked so", "program": "dft", "known_error": "In our tests on ten faces, ionisation energies were on average 0.4 eV off in HSE06 and 0.8 in r²SCAN, and up to 1.1 and 1.7 too low (MgO), and seven faces' affinities 0.3 and 0.4 eV off on average, and up to 0.9 and 1.2; the surface energy is untested."}, "notes": ["The band edges are the crystal's own, and leave out the face's states in the gap.", "The cut leaves half of one plane on each side, and a face that ends in a whole plane can have very different values.", "The cut breaks 6.7 Mg–Te (2.78 Å) and 2.2 Zn–Te (2.66 Å) bonds per nm², for the two new faces together.", "The slab is bare and stoichiometric. A learned potential (PET-OMat) chose its cut and starting positions, from which r²SCAN+rVV10 relaxed it, with its middle held. A reconstruction may have been missed.", "The remaining notes are on the crystal's structure and ground state.", "The gap in r²SCAN+rVV10 is typically 20 to 30% too narrow, by our tests.", "With spin–orbit coupling a gap in r²SCAN+rVV10 is usually too narrow, so it needn't be nearer the real one than the gap without."], "caution": "Some of these results are doubtful; see the notes after them.", "values": {"surface_energy_J_per_m2": 0.65, "ionisation_energy_eV": 6.08, "electron_affinity_eV": 3.68, "ionisation_energy_hse06_eV": 6.32, "electron_affinity_hse06_eV": 3.5, "gap_at_face_eV": 1.45, "filled_surface_states_above_valence_top_eV": 0.96, "tensile_surface_stress_averaged_over_directions_N_per_m": 0.0, "outer_atoms_move_out_from_slab_middle_A": {"Zn": -1.28, "Mg": -1.22}}, "structure": {"cell": {"a": 6.352}, "sites": [["Mg", "3c", 0, 0.5, 0.5], ["Zn", "1a", 0, 0, 0], ["Te", "4e", 0.2421, 0.2421, 0.2421]], "relaxed_in": "r²SCAN+rVV10", "starting_structure": "a calculated one from the Alexandria database", "slab": {"atoms": 96, "thickness_A": 17.0, "surface_cell": {"a": 12.7, "b": 14.2, "gamma": 90.0}}}, "ground_state": {"method": "r²SCAN+rVV10", "program": "dft", "energy_above_hull_meV_per_atom": 15, "magnetic_order": "none"}, "notes_on_the_results": {"notes": ["Relaxing forms new Mg–Te bonds of 2.89 Å in place of severed ones.", "It moves Mg atoms by up to 2.5 Å, so the values are of a face that has rearranged, and may no longer end as it was cut.", "The values leave out spin–orbit coupling, which takes the crystal's gap from 2.41 to 2.15 eV, and can move both band edges.", "Another cut of this face gives 0.61 J/m², as the mean of its two sides."]}, "run_times": {"this_property": ["The learned potential PET-OMat, first guess at the structure, which DFT may not use (8 atoms): 7 s on 4 vCPUs (Intel Xeon).", "The learned potential PET-OMat, screening and relaxations of candidate slabs, 3 runs (at most 128 atoms): from 99 s (1 face) to 6.4 min (9 faces) on 16 vCPUs (AMD EPYC), summing to 11 min.", "r²SCAN+rVV10 single point, 10 runs: from 6 s (8 atoms, 4×4×4 k-mesh) to 2.1 min (24 atoms, 12 k-points, cell with vacuum) on 4 vCPUs, summing to 7.7 min.", "r²SCAN+rVV10 single point, 10 runs: from 13 s (24 atoms, 16 k-points, cell with vacuum) to 2.6 min (48 atoms, 36 k-points, cell with vacuum) on 16 vCPUs, summing to 9.4 min.", "r²SCAN+rVV10 relaxation in a fixed cell (24 atoms, 6 k-points, cell with vacuum, 4 steps): 80 s on 4 vCPUs (Intel Xeon 6975P-C).", "r²SCAN+rVV10 relaxation in a fixed cell, 7 runs (cell with vacuum): from 7 s (16 atoms, 9 k-points, 4 steps) to 3.7 min (96 atoms, 4 k-points, 6 steps) on 16 vCPUs (AMD EPYC), summing to 8.4 min.", "r²SCAN+rVV10 single point with band energies, 4 runs (cell with vacuum): from 20 s (24 atoms, 16 k-points, bands at 11 k-points) to 4.9 min (96 atoms, 4 k-points, bands at 12 k-points) on 16 vCPUs (AMD EPYC), summing to 8.8 min.", "r²SCAN+rVV10 single point with band energies (8 atoms, 32 k-points, bands at 1 k-point): 5 s on 4 vCPUs (AMD EPYC 9R45).", "HSE06 single point (8 atoms, 32 k-points): 9 s on 16 vCPUs (Intel Xeon).", "HSE06 single point, 3 runs (cell with vacuum): from 2.1 min (16 atoms, 4 k-points) to 8.2 min (24 atoms, 4 k-points) on 16 vCPUs (AMD EPYC), summing to 15 min.", "HSE06 single point (64 atoms, 1 k-point, cell with vacuum): 7.6 min on 32 vCPUs (AMD EPYC).", "Together these used 19 vCPU-hours.", "These runs were for 4 cuts of its faces together."]}}